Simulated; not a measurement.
{"formula": "Fe4NiAl5", "space_group": "Pmmm", "property": "relaxed structure and formation energy", "method": {"name": "r²SCAN", "program": "dft", "known_error": "On magnetic metals in our tests, it missed measured formation enthalpies by 0.08 eV per atom and volumes by 2% on average. Its competing phases and elements may have used any of our builds. Put on one zero, their energies agreed within 0.13 meV per atom in nine of ten, but about one magnetic run in fifty ended in another state."}, "notes": ["A learned potential took the relaxation's first steps, and DFT finished it. No distortion of lower symmetry was looked for, except any that an order of spins or orbitals brings, so the crystal may be unstable against one.", "The hull is built from a list of measured and predicted phases of these elements, in the same method. Most of those were relaxed by a learned potential and then loosely by DFT, which in a few left the potential's cell as it was.", "In our tests the cohesive energies of 22 transition metals missed by 0.4 eV per atom on average, and a compound carries its elements' errors in proportion.", "The states at the Fermi level are averaged over about 0.1 eV.", "A label such as Fe1 counts that element's sites, in the structure's order.", "The formation energy is relative to ferromagnetic bcc Fe, ferromagnetic fcc Ni and fcc Al.", "r²SCAN puts the magnetic metals Cr, Fe and Co too low in energy beside many of their compounds, so one that has been made can seem unstable, most of all where that element is among its competing phases. In our tests, the formation energies of CoSb, Co₂P, Zr₂Co, HfCo₂, FeGe, FeSi and Cr₃Si lay about 0.1 to 0.2 eV per atom above measured ones, but those of Pt's alloys with Cr or Fe (CrPt₃, FePt, FePt₃ and Fe₃Pt) lay about as far below.", "r²SCAN can give a metal moments that are too large, or that the real one lacks, and can choose the wrong order."], "caution": "Some of these results are doubtful; see the notes after them.", "structure": {"cell": {"a": 2.726, "b": 2.984, "c": 15.288}, "sites": [["Fe", "2q", 0, 0, 0.1947], ["Fe", "2q", 0, 0, 0.3983], ["Ni", "1a", 0, 0, 0], ["Al", "1h", 0.5, 0.5, 0.5], ["Al", "2t", 0.5, 0.5, 0.0939], ["Al", "2t", 0.5, 0.5, 0.2966]], "relaxed_in": "r²SCAN", "before_relaxation": {"source": "a calculated one from the Alexandria database", "space_group": "P4/mmm", "cell": {"a": 2.884, "c": 14.288}, "sites": [["Fe", "2g", 0, 0, 0.1993], ["Fe", "2g", 0, 0, 0.4], ["Ni", "1a", 0, 0, 0], ["Al", "1d", 0.5, 0.5, 0.5], ["Al", "2h", 0.5, 0.5, 0.1032], ["Al", "2h", 0.5, 0.5, 0.2986]]}}, "values": {"formation_energy_eV_per_atom": -0.294, "energy_above_hull_meV_per_atom": 46, "cohesive_energy_eV_per_atom": 4.42, "band_gap_eV": 0.0, "states_at_fermi_level_per_eV_per_atom": 0.5, "unenhanced_sommerfeld_coefficient_mJ_per_K2_per_mol_of_atoms": 1.17, "density_g_per_cm3": 5.57, "volume_Å3_per_atom": 12.44, "magnetic_order": "antiferromagnetic", "kind_of_order_is_decided_in_this_method": true, "net_moment_μB_per_formula_unit": 0.0, "dimensions_of_bonding": 3, "is_polar": false, "nearest_neighbours_Å": {"Ni–Al": 2.48, "Fe–Al": 2.54}, "neighbours": {"Fe1": "8 Al (4 at 2.54 and 4 at 2.55 Å), 4 Fe (2 at 2.73 and 2 at 2.98 Å) and 1 Ni at 2.98 Å", "Fe2": "8 Al at 2.55 Å and 4 Fe (2 at 2.73 and 2 at 2.98 Å)", "Ni": "8 Al at 2.48 Å and 2 Ni at 2.73 Å", "Al1": "8 Fe at 2.55 Å and 4 Al (2 at 2.73 and 2 at 2.98 Å)", "Al2": "4 Ni at 2.48 Å, 4 Fe at 2.54 Å and 3 Al (2 at 2.73 and 1 at 2.87 Å)", "Al3": "8 Fe at 2.55 Å and 4 Al (2 at 2.73 and 2 at 2.98 Å)"}, "lowest_mixture_of_other_formulas": [{"formula": "Fe3Al4", "space_group": "C2/m", "share_of_atoms": 0.42, "formation_energy_eV_per_atom": -0.251, "structure_is_by_analogy": true}, {"formula": "Fe2Al", "space_group": "P-3m1", "share_of_atoms": 0.33, "formation_energy_eV_per_atom": -0.227, "structure_is_from": "Alexandria"}, {"formula": "Ni2Al3", "space_group": "P-3m1", "share_of_atoms": 0.25, "formation_energy_eV_per_atom": -0.64, "structure_is_from": "the Materials Project"}], "energy_above_that_mixture_meV_per_atom": 46}, "notes_on_the_results": {"notes": ["The crystal's relaxation began in space group P4/mmm with 10 atoms in the primitive cell, and didn't keep that symmetry.", "Another structure of this formula, one from Alexandria in space group P4/mmm, lies 12 meV per atom above the crystal.", "Against the structure on which the magnetic orders were first compared, the lowest one's relaxation strains the crystal by up to 4.7%."]}, "run_times": {"relaxation_and_ground_state": ["The learned potential PET-OMat, first guess at the structure, which DFT may not use (10 atoms): 9 s on 4 vCPUs (AMD EPYC).", "r²SCAN single point, 26 runs: from 15 s (10 atoms, 288 k-points, light settings) to 2.1 min (20 atoms, 144 k-points, spin-polarised, light settings) on 4 vCPUs (Intel Xeon), summing to 20 min.", "r²SCAN single point, 12 runs (spin-polarised): from 7 s (10 atoms, 864 k-points) to 44 s (20 atoms, 144 k-points, light settings) on 16 vCPUs, summing to 4.1 min.", "r²SCAN relaxation, 12 runs (spin-polarised): from 7 s (10 atoms, 288 k-points, 2 steps) to 78 s (20 atoms, 160 k-points, 13 steps) on 16 vCPUs, summing to 6.8 min.", "r²SCAN single point, 2 runs (20 atoms, 144 k-points, spin-polarised, light settings): 30 s to 4.7 min each on 16 vCPUs (Intel Xeon).", "r²SCAN single point, 5 runs (spin-polarised, light settings): from 51 s (20 atoms, 144 k-points) to 1.7 min (10 atoms, 288 k-points) on 4 vCPUs (Intel Xeon), summing to 5.6 min.", "r²SCAN relaxation, with its SCF unconverged (20 atoms, 243 k-points, spin-polarised, 3 steps): 7.4 min on 16 vCPUs (Intel Xeon).", "r²SCAN relaxation (20 atoms, 243 k-points, spin-polarised, 12 steps): 30 min on 16 vCPUs (Intel Xeon).", "r²SCAN single point with band energies (20 atoms, 360 k-points, bands at 179 k-points, spin-polarised): 54 s on 16 vCPUs (Intel Xeon).", "Together these used 16 vCPU-hours."]}}